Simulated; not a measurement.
{"formula": "AgBiCu2F8", "space_group": "I422", "property": "relaxed structure and formation energy", "method": {"name": "r²SCAN+U (U = 3 eV on Cu)", "program": "dft", "known_error": "On oxides, oxysalts and halides of mono- and divalent Cu in our tests, each left out of the fit of its elements' energies, it missed measured formation enthalpies by 0.02 eV per atom on average. Its competing phases and elements may have used one too. Put on one zero, their energies agreed within 0.13 meV per atom in nine of ten, but about one magnetic run in fifty ended in another state."}, "notes": ["A learned potential took the relaxation's first steps, and DFT finished it. No distortion of lower symmetry was looked for, except any that an order of spins or orbitals brings, so the crystal may be unstable against one.", "The values with spin–orbit coupling rest on a further run, with no atom moved and the spins started along c. All the others leave it out. In our tests on four compounds of Pb, formation energies lay 0.12 eV per atom below measured enthalpies on average without the coupling, and 0.03 below with it.", "The hull is built from a list of measured and predicted phases of these elements, in the same method. Most of those were relaxed by a learned potential and then loosely by DFT, which in a few left the potential's cell as it was.", "The energies of the metals with a U, and of O₂, F₂ and Cl₂, each have a shift that is fitted to measured formation enthalpies.", "The formation energy is relative to fcc Ag, rhombohedral Bi, Cu's fitted energy and F₂'s fitted energy.", "Our list of phases has no other structure of this formula, so none was compared.", "Its gap is called direct or indirect in the zone of the magnetic cell, which is twice as large as the crystal's primitive cell and folds its bands.", "In our tests on five chlorides and bromides, the gap in r²SCAN with a U was up to 1.5 eV too narrow. We have tested no fluoride, whose gap may be several eV too narrow.", "With spin–orbit coupling a gap in r²SCAN+U is usually too narrow, so it needn't be nearer the real one than the gap without.", "r²SCAN+U can choose the wrong magnetic order, or give one to a crystal that really has none.", "Where Cu is beyond divalent, the gap and the moments can be false: r²SCAN with a U gave both to LaCuO₃, whose films are paramagnetic metals (Wang et al., arXiv:2504.07369, 2025)."], "caution": "Some of these results are doubtful; see the notes after them.", "values": {"formation_energy_eV_per_atom": -2.014, "energy_above_hull_meV_per_atom": 5, "band_gap_eV": 1.9, "gap_is_direct": false, "least_direct_gap_eV": 1.94, "density_g_per_cm3": 6.14, "volume_Å3_per_atom": 13.43, "magnetic_order": "antiferromagnetic", "kind_of_order_is_decided_in_this_method": true, "net_moment_μB_per_formula_unit": 0.0, "formation_energy_with_spin_orbit_eV_per_atom": -1.961, "band_gap_with_spin_orbit_eV": 1.66, "dimensions_of_bonding": 3, "is_polar": false, "nearest_neighbours_Å": {"Cu–F": 1.9, "Bi–F": 2.36, "Ag–F": 2.51}, "neighbours": {"Ag": "8 F at 2.51 Å", "Bi": "8 F at 2.36 Å [BiF₈ square antiprism]", "Cu": "4 F at 1.90 Å [CuF₄ square]", "F": "1 Cu at 1.90 Å, 1 Bi at 2.36 Å and 1 Ag at 2.51 Å"}, "shortest_distances_of_other_pairs_Å": {"Ag–Cu": 3.82, "Bi–Cu": 3.82, "Ag–Bi": 3.92, "Cu–Cu": 3.92}, "lowest_mixture_of_other_formulas": [{"formula": "CuF2", "space_group": "P2_1/c", "share_of_atoms": 0.406, "formation_energy_eV_per_atom": -1.878, "structure_is_from": "the Materials Project"}, {"formula": "AgBi4F13", "space_group": "I-4", "share_of_atoms": 0.375, "formation_energy_eV_per_atom": -2.477, "structure_is_by_analogy": true}, {"formula": "Ag2CuF4", "space_group": "P2_1/c", "share_of_atoms": 0.219, "formation_energy_eV_per_atom": -1.491, "structure_is_from": "our own calculations"}], "energy_above_that_mixture_meV_per_atom": 5}, "structure": {"cell": {"a": 5.541, "c": 10.499}, "sites": [["Ag", "2a", 0, 0, 0], ["Bi", "2b", 0, 0, 0.5], ["Cu", "4d", 0, 0.5, 0.25], ["F", "16k", 0.1632, 0.3134, 0.6253]], "relaxed_in": "r²SCAN+U (U = 3 eV on Cu)", "before_relaxation": {"source": "a calculated one, made by putting other elements into a structure from the Materials Project or the Crystallography Open Database and relaxing it with the learned potential PET-OMat", "space_group": "I422", "cell": {"a": 5.639, "c": 10.589}, "sites": [["Ag", "2a", 0, 0, 0], ["Bi", "2b", 0, 0, 0.5], ["Cu", "4d", 0, 0.5, 0.25], ["F", "16k", 0.1603, 0.3135, 0.6241]]}}, "notes_on_the_results": {"notes": ["Occupations of the d shells' natural orbitals, out of 1 for each spin, with U = 3 eV on Cu: Cu, majority 1.00 × 2, 0.99 × 2, 0.98 and minority 1.00 × 2, 0.99, 0.98, 0.24.", "The electrons with a U may settle in several states, and this is the lowest that a search found in this cell."]}, "run_times": {"relaxation_and_ground_state": ["The learned potential PET-MAD, first guess at the structure, which DFT may not use (12 atoms): 13 s on 4 vCPUs (AMD EPYC).", "r²SCAN+U single point, 13 runs: from 8 s (12 atoms, 75 k-points, light settings) to 47 s (24 atoms, 32 k-points, spin-polarised, light settings) on 4 vCPUs (AMD EPYC), summing to 5.8 min.", "r²SCAN+U search for the lowest filling of the orbitals, 2 runs (spin-polarised, light settings): 12 s (24 atoms, 8 k-points) and 27 s (12 atoms, 16 k-points) on 4 vCPUs (AMD EPYC).", "r²SCAN+U relaxation (12 atoms, 75 k-points, spin-polarised, 6 steps): 27 s on 4 vCPUs (AMD EPYC).", "r²SCAN+U relaxation, 3 runs (spin-polarised, 2 steps): from 13 s (12 atoms, 256 k-points) to 34 s (24 atoms, 128 k-points) on 16 vCPUs (AMD EPYC), summing to 62 s.", "r²SCAN+U single point with band energies, 3 runs (24 atoms, spin-polarised): from 19 s (18 k-points, bands at 12 k-points) to 42 s (128 k-points, bands at 43 k-points) on 16 vCPUs (AMD EPYC), summing to 98 s.", "r²SCAN+U+SOC single point with band energies, 2 runs (24 atoms, 18 k-points): 3.4 min (bands at 12 k-points) and 10 min (with a search for the band edges over many further k-points) on 16 vCPUs (AMD EPYC).", "Together these used 4.9 vCPU-hours."]}}